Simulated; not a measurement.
{"formula": "Mn6O5F7", "space_group": "P1", "property": "plasma frequency and Fermi velocity", "method": {"name": "r²SCAN+U (U = 1.7 eV on Mn)", "program": "The DFT code and BoltzTraP2 26.3.1", "known_error": "In our tests on 28 metals, its plasma frequencies missed the measured ones by 13% in the median and were mostly too high, most of all in the magnets Fe and FeSn, at 1.7 and 2.6 times the measured."}, "notes": ["BoltzTraP2 interpolated the bands from 1430 irreducible k-points. The sums over the Fermi surface are at 300 K, without spin–orbit coupling. The plasma frequency is Drude's, unscreened. All electrons are taken to have one mean free path λ, which isn't calculated. Correlations that make electrons heavier are left out.", "These figures depend on the U, and this method can leave a real Mott insulator metallic.", "These are the figures of the magnetic order that is given, and can change much with that order.", "The remaining notes are on the crystal's structure and ground state.", "r²SCAN+U can choose the wrong magnetic order, or give one to a crystal that really has none."], "caution": "Some of these results are doubtful; see the notes after them.", "structure": {"cell": {"a": 5.52, "b": 5.646, "c": 7.182, "alpha": 74.25, "beta": 74.67, "gamma": 72.33}, "sites": [["Mn", "1a", 0, 0, 0], ["Mn", "1a", 0.0057, 0.0293, 0.4928], ["Mn", "1a", 0.3688, 0.2831, 0.138], ["Mn", "1a", 0.403, 0.3408, 0.6629], ["Mn", "1a", 0.694, 0.6602, 0.3197], ["Mn", "1a", 0.7032, 0.6735, 0.8237], ["O", "1a", 0.1031, 0.094, 0.2073], ["O", "1a", 0.4973, 0.4389, 0.8537], ["O", "1a", 0.6619, 0.9898, 0.1558], ["O", "1a", 0.7267, 0.3309, 0.4911], ["O", "1a", 0.9105, 0.9105, 0.7828], ["F", "1a", 0.0323, 0.3815, 0.8134], ["F", "1a", 0.0821, 0.6039, 0.1604], ["F", "1a", 0.2876, 0.235, 0.4692], ["F", "1a", 0.3025, 0.7225, 0.4897], ["F", "1a", 0.3745, 0.9637, 0.8463], ["F", "1a", 0.6109, 0.5338, 0.1267], ["F", "1a", 0.7624, 0.7821, 0.5248]], "relaxed_in": "r²SCAN+U (U = 1.7 eV on Mn)", "starting_structure": "a calculated one from the Materials Project"}, "values": {"plasma_frequency_eV": 0.62, "rms_fermi_velocity_1e5_m_per_s": 1.44, "resistivity_times_mean_free_path_1e-16_ohm_m2": 195, "lowest_plasma_frequency_eV": 0.44, "highest_plasma_frequency_eV": 0.79, "resistivity_times_mean_free_path_along_best_axis_1e-16_ohm_m2": 131, "resistivity_times_mean_free_path_along_worst_axis_1e-16_ohm_m2": 356, "spin_polarisation_of_current_percent": 100}, "ground_state": {"method": "r²SCAN+U", "program": "dft", "energy_above_hull_meV_per_atom": 43, "magnetic_order": "ferromagnetic", "kind_of_order_is_decided_in_this_method": false}, "notes_on_the_results": {"notes": ["The plasma frequency is 0.79 eV at 3° from [1−11], 0.58 at 20° from [10−1] and 0.44 at 11° from b, with a root mean square of 0.62.", "The resistivity times λ is 131 × 10⁻¹⁶ Ω m² at 3° from [1−11], 202 at 20° from [10−1] and 356 at 14° from b, with a harmonic mean of 195.", "The mean plasma frequency is 0.62 eV for the majority spin and 0.00 eV for the minority spin, which add in squares. In these sums the two spins have 0.08 and 0.00 states per eV and atom. With one relaxation time, the current's spin polarisation is 100%, in favour of the majority spin.", "In this method it has few carriers, whose number rests on a slight overlap of the bands, so these figures are only rough.", "The remaining notes are on the crystal's structure and ground state.", "Another structure of this formula, one from the Materials Project in space group C2, lies 6 meV per atom below the crystal.", "The crystal comes out as a metal with its U, which suits insulators: a U favours moments, and an order of charges or orbitals that would open a gap can be missed."]}, "run_times": {"this_property": ["r²SCAN+U single point with band energies, 8 runs (18 atoms, 480 k-points, spin-polarised): from 2.5 min (bands at 190 k-points) to 5.2 min (bands at 320 k-points) on 16 vCPUs (Intel Xeon), summing to 31 min.", "BoltzTraP2, band interpolation and Boltzmann transport, 3 runs (18 atoms, 4 bands): from 4 s (190 irreducible k-points) to 12 s (1,430 irreducible k-points) on 4 vCPUs (AMD EPYC), summing to 20 s.", "Together these used 8.2 vCPU-hours."]}}